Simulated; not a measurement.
{"formula": "Ca2Ir3CuSi4", "space_group": "P-4m2", "property": "relaxed structure and formation energy", "method": {"name": "r²SCAN", "program": "dft", "known_error": "On alloys and other crystals with few anions or none in our tests, it missed measured formation enthalpies by 0.05 eV per atom and volumes by 1.5% on average. Its competing phases and elements may have used any of our builds. Put on one zero, their energies agreed within 0.13 meV per atom in nine of ten, but about one magnetic run in fifty ended in another state."}, "notes": ["A learned potential took the relaxation's first steps, and DFT finished it. No distortion of lower symmetry was looked for, except any that an order of spins or orbitals brings, so the crystal may be unstable against one.", "The values with spin–orbit coupling rest on a further run, with no atom moved. All the others leave it out.", "The hull is built from a list of measured and predicted phases of these elements, in the same method. Most of those were relaxed by a learned potential and then loosely by DFT, which in a few left the potential's cell as it was.", "In our tests the cohesive energies of 22 transition metals missed by 0.4 eV per atom on average, and a compound carries its elements' errors in proportion.", "The states at the Fermi level are averaged over about 0.1 eV.", "A label such as Ir1 counts that element's sites, in the structure's order.", "The formation energy is relative to fcc Ca, fcc Ir, fcc Cu and diamond Si.", "Our list of phases has no other structure of this formula, so none was compared."], "structure": {"cell": {"a": 4.092, "c": 9.951}, "sites": [["Ca", "2g", 0, 0.5, 0.2508], ["Ir", "1a", 0, 0, 0], ["Ir", "2g", 0, 0.5, 0.6287], ["Cu", "1b", 0.5, 0.5, 0], ["Si", "1c", 0.5, 0.5, 0.5], ["Si", "1d", 0, 0, 0.5], ["Si", "2g", 0, 0.5, 0.8719]], "relaxed_in": "r²SCAN", "before_relaxation": {"source": "a calculated one from the Alexandria database", "space_group": "P-4m2", "cell": {"a": 4.138, "c": 9.953}, "sites": [["Ca", "2g", 0, 0.5, 0.2512], ["Ir", "1a", 0, 0, 0], ["Ir", "2g", 0, 0.5, 0.6277], ["Cu", "1b", 0.5, 0.5, 0], ["Si", "1c", 0.5, 0.5, 0.5], ["Si", "1d", 0, 0, 0.5], ["Si", "2g", 0, 0.5, 0.8719]]}}, "values": {"formation_energy_eV_per_atom": -0.788, "energy_above_hull_meV_per_atom": 87, "cohesive_energy_eV_per_atom": 5.6, "band_gap_eV": 0.0, "states_at_fermi_level_per_eV_per_atom": 0.53, "unenhanced_sommerfeld_coefficient_mJ_per_K2_per_mol_of_atoms": 1.24, "density_g_per_cm3": 8.3, "volume_Å3_per_atom": 16.66, "magnetic_order": "none", "formation_energy_with_spin_orbit_eV_per_atom": -0.782, "band_gap_with_spin_orbit_eV": 0.0, "states_at_fermi_level_with_spin_orbit_per_eV_per_atom": 0.51, "dimensions_of_bonding": 3, "is_polar": false, "nearest_neighbours_Å": {"Cu–Si": 2.41, "Ir–Si": 2.41, "Ca–Ir": 3.13}, "neighbours": {"Ca": "6 Ir (4 at 3.13 and 2 at 3.23 Å), 8 Si (4 at 3.14 and 4 at 3.22 Å) and 2 Cu at 3.23 Å [1 more Si at 3.77 Å]", "Ir1": "4 Si at 2.41 Å, 4 Cu at 2.89 Å and 4 Ca at 3.23 Å", "Ir2": "5 Si (4 at 2.41 and 1 at 2.42 Å) and 4 Ca at 3.13 Å", "Cu": "4 Si at 2.41 Å, 4 Ir at 2.89 Å and 4 Ca at 3.23 Å", "Si1 and Si2": "4 Ir at 2.41 Å, 4 Si at 2.89 Å and 4 Ca at 3.22 Å", "Si3": "3 Ir (2 at 2.41 and 1 at 2.42 Å), 2 Cu at 2.41 Å and 4 Ca at 3.14 Å"}, "shortest_distances_of_other_pairs_Å": {"Ir–Ir": 3.86}, "lowest_mixture_of_other_formulas": [{"formula": "CaIr2Si2", "space_group": "I4/mmm", "share_of_atoms": 0.75, "formation_energy_eV_per_atom": -1.022, "structure_is_by_analogy": true}, {"formula": "CaCu2Si2", "space_group": "I4/mmm", "share_of_atoms": 0.25, "formation_energy_eV_per_atom": -0.432, "structure_is_from": "the Materials Project"}], "energy_above_that_mixture_meV_per_atom": 87}, "notes_on_the_results": {"notes": ["No lower state came from starting with parallel or opposed spins."]}, "run_times": {"relaxation_and_ground_state": ["The learned potential PET-MAD, first guess at the structure, which DFT may not use (10 atoms): 13 s on 4 vCPUs (AMD EPYC).", "r²SCAN single point, 11 runs: from 10 s (10 atoms, 64 k-points, spin-polarised) to 43 s (20 atoms, 98 k-points, spin-polarised, light settings) on 4 vCPUs (AMD EPYC), summing to 3.6 min.", "r²SCAN single point (20 atoms, 108 k-points, spin-polarised, light settings): 28 s on 16 vCPUs (AMD EPYC).", "r²SCAN relaxation (10 atoms, 256 k-points, 6 steps): 11 s on 16 vCPUs (AMD EPYC).", "r²SCAN single point with band energies (10 atoms, 256 k-points, bands at 148 k-points): 13 s on 16 vCPUs (AMD EPYC).", "r²SCAN single point with density of states (10 atoms, 147 k-points, 1,176-point k-mesh for the density of states): 16 s on 4 vCPUs (AMD EPYC).", "r²SCAN+SOC single point with density of states (10 atoms, 147 k-points, 1,176-point k-mesh for the density of states): 31 s on 16 vCPUs (AMD EPYC).", "Together these used 38 vCPU-minutes."]}}